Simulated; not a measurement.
{"film": "amorphous SiOₓ with x = 1.75", "guest": "Pb", "charge": "+1", "method": "Plane-wave PAW DFT in our DFT code, at Γ, in fixed periodic cells with one added atom of the guest. Many starts were proposed by a learned potential, and r²SCAN found every structure here, with a cutoff of 330 eV, coarse grids and a held total spin. Energies are single points at those structures, with a free spin and the program's search for lower electronic states, in r²SCAN, r²SCAN+rVV10 and PBEsol at 570 eV, and in HSE06 and DD-PBE0 at 510 eV. (The cutoffs are smooth, and the program's warnings quote their upper ends, 10% higher.) Another method may prefer another site, spin or path than r²SCAN's. DD-PBE0 is PBE0 with 1/ε∞ of exact exchange, here 0.43. A full shell with a wide gap was tested for a magnetic state only in r²SCAN. There is no spin–orbit coupling, and no thermal or zero-point term. A cell's highest filled and lowest empty Kohn–Sham levels are given where they lie at the guest, shifted for its images, which can put them outside the gap.", "cells": "The film is modelled by 5 periodic cells, with no surface, which were chosen from 12 for a low energy and a wide gap. Each was built from chosen groups, with no dangling bond, by Wooten, Winer and Weaire's bond switching on our own rough springs, at a chosen 2.2 g/cm³, so its chemistry is assumed, and a deposited film has more defects. The learned potential PET-MAD-S 1.6 then relaxed each, with or without a brief anneal, and kept whichever of 30 or more local disturbances lowered it, and r²SCAN+rVV10 relaxed it to zero stress. This record uses 2 of them.", "check_against_measurements": "This film and charge haven't been checked. In the method's main check, which it missed, singly charged ions' barriers in SiO₂ and As₂Se₃ were about a quarter too low. Six looser comparisons were from 56% too low to 31% too high, and four disputed or doubtful measurements were missed by factors of 2 to 9.", "known_errors": "Cells' barriers scatter by a median 21% of their mean. A missed chain leaves a barrier too high, and a missed site too low. Searched twice as hard from another seed, 11 barriers under 2.8 eV moved by a mean of 7% (37% at worst). Higher ones are usually too high: 11 moved by a mean of 12% (39% at worst), mostly downwards. The RPA, at r²SCAN's structures, differed from 113 full shells' barriers by a mean of 4%, and VASP's r²SCAN from 14 barriers by 1%. In cells four times as large, 9 barriers at charge +1 moved by a mean of 1.4%, and 3 other saddles weren't found again. Real films have rarer and deeper traps, and other defects, than a few small cells do.", "film_alone": {"atoms_in_a_cell": {"Si": 40, "O": 70}, "density_g_per_cm3": 2.28, "r²SCAN_permittivity_at_Γ_as_a_median_of_three_cells": {"static": 4.16, "optical": 2.35}, "gap_at_Γ_eV": {"r²SCAN": 4.88, "r²SCAN+rVV10": 4.83, "PBEsol": 4.38, "HSE06": 5.78, "DD-PBE0": 8.06}}, "definitions": "A cell's barrier is the highest top on the lowest chain of hops found that takes the guest from its lowest site to a site at least 10 Å away, and counts from the lowest site. The search, in r²SCAN, pulled the guest from the low sites in many directions, ran elastic bands between some of them, converged the saddles that mattered, and relaxed to both sides of each. The other methods were run only at the first site and r²SCAN's one or two highest tops, so they can miss their own highest. It's that atom's own barrier, with no field and no other defect. The charge is the whole cell's, and the barrier has no correction for its images. The film's strain energy is that of its atoms as they stand, with the guest taken away, over the untouched film. Its lasting change compares the last site with the first, each emptied and relaxed. Two of the film's atoms count as bonded up to 0.33 Å over their covalent radii's sum, unless both are Si, Ge, B or P and they share two or more N, O or C neighbours. A bond is listed as broken or made only if their distance also changes by over 0.5 Å, and a metal's contacts with metals, Si or Ge aren't listed.", "this_charge's_mean_energy_over_the_stablest_at_mid-gap_eV": {"r²SCAN": 0.0, "HSE06": 0.0}, "mean_barrier_eV": {"r²SCAN": 1.13, "r²SCAN+rVV10": 1.12, "PBEsol": 0.98, "HSE06": 1.14, "DD-PBE0": 1.09}, "methods_spread_percent_of_r²SCAN's": 14, "methods_agree_on_the_cells'_order": true, "rates": {"about": "log₁₀ of the rate a second of such a move, from each method's mean barrier, with an assumed prefactor of 10¹³ a second, no field, and the film and the charge unchanged. An error of 0.2 eV is 1.5 powers of ten at 400 °C.", "100 °C": {"r²SCAN": -2.3, "r²SCAN+rVV10": -2.1, "PBEsol": -0.2, "HSE06": -2.4, "DD-PBE0": -1.7, "r²SCAN's_slowest_and_fastest_cells": [-8.7, 4.3]}, "400 °C": {"r²SCAN": 4.5, "r²SCAN+rVV10": 4.6, "PBEsol": 5.7, "HSE06": 4.5, "DD-PBE0": 4.8, "r²SCAN's_slowest_and_fastest_cells": [1.0, 8.2]}}, "by_cell": {"cell 1": {"search": "150 pulls and 4 bands met 26 sites and 3 converged saddles, in 4,437 force calls, of which the last 3,736 gained little or nothing.", "barrier_eV": {"r²SCAN": 1.61, "r²SCAN+rVV10": 1.59, "PBEsol": 1.32, "HSE06": 1.6, "DD-PBE0": 1.52}, "r²SCAN": {"lowest_site": {"film's_bonds_changed": "none", "neighbours_Å": "O 2.64, O 2.71", "cell's_moment_μB": 1.0, "guest's_Hirshfeld_moment_μB": 0.79, "highest_filled_level": {"over_the_film's_valence_edge_eV": 1.11, "share_on_the_guest": 0.75}, "lowest_empty_level": {"over_the_film's_valence_edge_eV": 2.82, "share_on_the_guest": 0.68}, "film's_strain_energy_eV": 0.36, "atoms_within_3.6_Å_of_the_guest_xyz": "O -2.64 0.21 -0.02; O -0.79 -2.45 0.86; O 1.74 -2.32 0.80; O 0.59 2.99 -1.11; O -1.86 2.36 -1.22; O 3.38 0.54 -0.14; Si 0.53 -3.39 0.56; Si -3.07 1.31 -1.17; O -2.62 -1.00 2.19"}, "highest_top": {"distance_from_the_lowest_site_Å": 4.5, "film's_bonds_changed_since_then": "none", "neighbours_Å": "O 2.46, O 2.49, O 2.61", "cell's_moment_μB": 1.0, "guest's_Hirshfeld_moment_μB": 0.7, "highest_filled_level": {"over_the_film's_valence_edge_eV": 1.75, "share_on_the_guest": 0.64}, "lowest_empty_level": {"over_the_film's_valence_edge_eV": 3.25, "share_on_the_guest": 0.51}, "film's_strain_energy_eV": 0.89, "atoms_within_3.6_Å_of_the_guest_xyz": "O 1.38 -1.89 -0.75; O 0.54 -0.17 -2.43; O -0.70 -1.30 2.15; O -2.15 1.85 -0.34; Si -1.10 0.19 2.69; O 0.23 2.97 -0.26; Si 1.79 -1.20 -2.16; O 0.28 1.02 2.87; Si -2.49 1.54 1.25; Si -1.15 2.88 -1.13; O -0.70 2.16 -2.52; Si -0.12 0.98 -3.43"}, "hops": [{"top_eV": 1.61, "neighbours_at_the_top_Å": "O 2.46, O 2.49, O 2.61", "next_site_eV": 0.04, "neighbours_there_Å": "O 2.62", "guest_moves_Å": 7.5, "film's_largest_move_Å": 0.2, "lesser_sites_passed": 5}, {"top_eV": 1.24, "neighbours_at_the_top_Å": "O 2.43, O 2.54, O 2.66", "next_site_eV": 0.38, "neighbours_there_Å": "O 2.60, O 2.61", "guest_moves_Å": 5.3, "film's_largest_move_Å": 0.2}], "film's_bonds_changed_at_the_end": "none", "lasting_change_in_the_film_eV": 0.0}}, "cell 2": {"search": "228 pulls and 7 bands met 37 sites and 12 converged saddles, in 4,228 force calls, of which the last 3,687 gained little or nothing.", "barrier_eV": {"r²SCAN": 0.65, "r²SCAN+rVV10": 0.64, "PBEsol": 0.64, "HSE06": 0.69, "DD-PBE0": 0.66}, "r²SCAN": {"lowest_site": {"film's_bonds_changed": "none", "neighbours_Å": "O 2.60, O 2.67", "cell's_moment_μB": 1.0, "guest's_Hirshfeld_moment_μB": 0.71, "highest_filled_level": {"over_the_film's_valence_edge_eV": 1.29, "share_on_the_guest": 0.65}, "lowest_empty_level": {"over_the_film's_valence_edge_eV": 2.76, "share_on_the_guest": 0.47}, "film's_strain_energy_eV": 0.34, "atoms_within_3.6_Å_of_the_guest_xyz": "O -2.53 0.50 -0.32; O -0.08 2.66 0.23; O 2.23 1.84 0.58; O 1.85 -0.09 2.42; O 1.37 -2.84 -0.20; O -0.18 -1.71 3.06; O -2.00 0.04 -2.88; Si -2.98 1.64 0.86; Si 1.46 3.19 0.01; Si -1.18 3.02 1.41; Si -3.10 -0.27 -1.71"}, "highest_top": {"distance_from_the_lowest_site_Å": 8.4, "film's_bonds_changed_since_then": "none", "neighbours_Å": "none (the nearest is O at 2.78)", "cell's_moment_μB": 1.0, "guest's_Hirshfeld_moment_μB": 0.76, "highest_filled_level": {"over_the_film's_valence_edge_eV": 1.53, "share_on_the_guest": 0.7}, "lowest_empty_level": {"over_the_film's_valence_edge_eV": 2.65, "share_on_the_guest": 0.57}, "film's_strain_energy_eV": 0.4, "atoms_within_3.6_Å_of_the_guest_xyz": "O 0.28 -0.19 2.76; O -2.13 1.89 0.34; O -1.11 -0.10 -2.72; O 2.27 0.93 1.65; O 1.49 -0.38 -2.58; O 2.99 -0.17 -0.53; O 0.33 2.01 -2.44; Si 0.32 0.56 -3.17; O -2.21 0.44 2.44; Si 1.90 -0.22 2.73; O -3.30 -0.50 0.21; Si -3.05 0.81 1.13; Si 2.86 -0.98 -1.92; O 2.40 -1.64 2.11"}, "hops": [{"top_eV": 0.32, "neighbours_at_the_top_Å": "O 2.63", "next_site_eV": 0.13, "neighbours_there_Å": "O 2.63, O 2.64, O 2.68, O 2.68", "guest_moves_Å": 2.9, "film's_largest_move_Å": 0.2, "lesser_sites_passed": 1}, {"top_eV": 0.44, "neighbours_at_the_top_Å": "O 2.54, O 2.57", "next_site_eV": 0.23, "neighbours_there_Å": "O 2.56, O 2.61", "guest_moves_Å": 4.7, "film's_largest_move_Å": 0.2, "lesser_sites_passed": 3}, {"top_eV": 0.65, "neighbours_at_the_top_Å": "none (the nearest is O at 2.78)", "next_site_eV": 0.31, "neighbours_there_Å": "O 2.54, O 2.58, O 2.62", "guest_moves_Å": 3.3, "film's_largest_move_Å": 0.3}, {"top_eV": 0.46, "neighbours_at_the_top_Å": "O 2.48, O 2.69", "next_site_eV": 0.0, "neighbours_there_Å": "O 2.60, O 2.67", "guest_moves_Å": 3.0, "film's_largest_move_Å": 0.2}], "film's_bonds_changed_at_the_end": "none", "lasting_change_in_the_film_eV": 0.0}}}, "doubts": ["Some of these results are doubtful; see the notes after them."], "notes_on_the_results": {"doubts": ["In cell 1 a clearly lower chain goes 9.5 Å, so the barrier depends much on the distance that is asked."]}, "run_times": ["further relaxations at one charge, in r²SCAN at the searches' cutoff, in our DFT code, 2 runs (111 atoms): 107 s each on one H100.", "a stretch of the search for hops, in r²SCAN at the searches' cutoff, in our DFT code, 2 runs (111 atoms): 997 to 1,048 s each on one H100.", "single points in r²SCAN, with the search for lower states, in our DFT code, 5 runs (110 to 111 atoms): 103 to 542 s each on 8 vCPUs (AMD EPYC 9755).", "single points in r²SCAN, then r²SCAN+rVV10, then PBEsol, with the search for lower states, in our DFT code, 5 runs (111 atoms): 203 to 264 s each on 8 vCPUs (AMD EPYC 9755).", "single points in HSE06, then DD-PBE0, with the search for lower states, in our DFT code, 5 runs (111 atoms): 23 to 32 s each on one H100.", "relaxations of the film with the guest taken out, in r²SCAN at the searches' cutoff, in our DFT code, 2 runs (110 atoms): 163 to 190 s each on 4 vCPUs (AMD EPYC 9755)."]}